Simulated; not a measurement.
{"formula": "Co3Al", "space_group": "Fm-3m", "property": "magnetic ground state among collinear orders", "method": {"name": "r²SCAN", "program": "dft", "known_error": "On metals of V to Ni other than oxides and halides in our tests, it told rightly whether a magnet has a net moment or is an antiferromagnet in 82 of 96, made strong magnets' net moments 14% too large on average, and gave moments to 13 of 22 that have no magnetic order. Its competing phases and elements may have used one too. Put on one zero, their energies agreed within 0.13 meV per atom in nine of ten, but about one magnetic run in fifty ended in another state."}, "notes": ["The moments are spins alone, and a site's is that within a sphere whose radius is about 0.4 of its atom's shortest bond.", "A label such as Co1 counts that element's sites, in the structure's order.", "Moments that are too large can reverse the polarisation's sign, as they do in iron.", "r²SCAN puts the magnetic metals Cr, Fe and Co too low in energy beside many of their compounds, so one that has been made can seem unstable, most of all where that element is among its competing phases.", "In our tests r²SCAN made most magnetic metals' net moments too large, a few by over half. A weak moment can be several times too large, and even a large one may not be real."], "caution": "Some of these results are doubtful; see the notes after them.", "values": {"magnetic_order": "ferromagnetic", "kind_of_order_is_decided_in_this_method": true, "net_moment_μB_per_formula_unit": 4.88, "magnetisation_T": 1.26, "site_moments_μB": {"Co1": 2.1, "Co2": 1.58, "Al": -0.05}, "spin_polarisation_at_fermi_level_percent": -58, "list_of_orders": [{"order": "parallel spins", "energy_meV_per_magnetic_atom": 0}, {"order": "spins opposed in 1/4 of the Co1–Co2 pairs at 2.45 Å and half of the Co2–Co2 pairs at 2.83 Å", "energy_meV_per_magnetic_atom": 108}, {"order": "spins opposed in 1/4 of the Co1–Co2 pairs at 2.45 Å and 1/3 of the Co2–Co2 pairs at 2.83 Å", "energy_meV_per_magnetic_atom": 109}]}, "structure": {"cell": {"a": 5.656}, "sites": [["Co", "4a", 0, 0, 0], ["Co", "8c", 0.25, 0.25, 0.25], ["Al", "4b", 0.5, 0.5, 0.5]], "relaxed_in": "r²SCAN", "starting_structure": "a calculated one from the Alexandria database"}, "ground_state": {"method": "r²SCAN", "program": "dft", "energy_above_hull_meV_per_atom": 43}, "notes_on_the_results": {"notes": ["By their coarse meshes of k-points, the list's energies can be several meV off.", "The polarisation is averaged over about 0.1 eV, and is negative since it favours the minority spin.", "Learned potentials relaxed some other structures of this formula and put them higher, and DFT didn't calculate them, so one may still be lower.", "This is the lowest state found from nine collinear starts. The list's distances and energies, per Co, are from rougher runs with fewer k-points, on the structure relaxed from parallel spins. With the two compared states relaxed and with the full k-points, the best other state lies 95 meV per Co higher. The list leaves out further states, from +185 up."]}}